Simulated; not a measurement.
{"subject": "InN with Si on 2.78% of the In sites (8.9×10²⁰ cm⁻³)", "series": ["Dopants on 2.78% of the In sites of InN (8.9×10²⁰ cm⁻³)", "Si on In in InN"], "host": {"name": "InN", "space_group": "P6_3mc", "conventional_vectors_ang": {"a": [1.774, 3.072, 0.0], "b": [1.774, -3.072, 0.0], "c": [0.0, 0.0, -5.722]}, "about": "Its lattice was relaxed beforehand in our DFT code, with r²SCAN.", "conduction_edge_at": "Γ", "valence_edge_at": "Γ"}, "cell": {"about": "One neutral dopant in a periodic cell with the undoped lattice, so the dopants form an ordered array, all of them substitutional, with no pairs, clusters or compensating defects. It doesn't show whether so much can be dissolved, or how much of it would be active in a real sample. In particular, one neutral dopant can't form a negative DX centre by taking another's electron.", "formula": "In35N36Si", "nearest_dopants_apart_ang": 10.6, "vectors_ang": [[5.321, -9.217, 0.0], [-5.321, -9.217, 0.0], [0.0, 0.0, -11.444]]}, "structure": {"method": "r²SCAN in VASP 6.6.1 (our patched build), on a k-mesh of 3×3×3, through Γ, with our own optimiser. PBEsol first relaxed 6 starts with no symmetry in a cell of 72 atoms: the dopant on its site, with its neighbours moved out or in, with a bond broken in either of two ways, and shaken. r²SCAN then relaxed the lowest few there, each with the symmetry that it nearly had, and the best once more with no symmetry and a bond stretched. A form with less symmetry is taken only if it's lower by about 0.03 eV. In r²SCAN, a dopant whose valence differs from the replaced atom's began with a moment, and unless one is given lost it, or was lower without it. A hybrid's own relaxation, which wasn't run, might trap a carrier that this leaves free.", "site": "In site, beside 4 N", "point_group": "3m", "keeps_the_site's_symmetry": true, "dopant's_move_ang": 0.01, "bonds_ang": ["N 1.805", "N 1.816", "N 1.816", "N 1.816"], "the_replaced_atom's_bonds_ang": ["N 2.161", "N 2.161", "N 2.161", "N 2.171"], "atoms_near_the_dopant_ang": ["Si 0.000 0.000 0.000", "N 0.000 0.000 1.805", "N 0.000 1.718 -0.589", "N -1.488 -0.859 -0.589", "N 1.488 -0.859 -0.589", "In 0.000 2.024 2.774", "In -1.753 -1.012 2.774", "In 1.753 -1.012 2.774", "In 0.000 1.996 -2.824", "In -1.729 -0.998 -2.824", "In 1.729 -0.998 -2.824", "In -1.737 -3.045 -0.011", "In 1.769 3.026 -0.011", "In 1.737 -3.045 -0.011", "In 3.505 0.019 -0.011", "In -1.769 3.026 -0.011", "In -3.505 0.019 -0.011", "N 0.000 0.000 -3.607", "N -1.770 -3.071 2.147", "N 1.775 3.069 2.147", "N 1.770 -3.071 2.147", "N 3.545 0.003 2.147", "N -1.775 3.069 2.147", "N -3.545 0.003 2.147", "N 0.000 -4.097 -0.715", "N 3.548 2.049 -0.715", "N -3.548 2.049 -0.715"]}, "lattice_strain": {"method": "r²SCAN in VASP 6.6.1 (our patched build): the doped cell's stress, less the undoped cell's and corrected for the plane waves' cutoff and the forces left on its atoms, over the host's stiffness. This is the strain that would free the cell, to first order, averaged over the dopant's orientations. It includes the free carriers' own effect. The bands below are at the undoped lattice, and the gap's further change is the undoped host's under this strain, in r²SCAN.", "known_error": "Against measured lattices, for 17 dopants in Si, Ge, diamond, GaAs, GaSb and two oxides, the median error in the strain over the dopants' density was 0.25 Å³, or 9%, with every sign right, which passed our check. In those oxides, Nb's in SrTiO₃ was 1% too large, and Sn's in In₂O₃ 37% too small. It has no layered host.", "mean_linear_strain_percent": -0.398, "by_axis_percent": {"across c": -0.44, "along c": -0.313}, "linear_strain_over_the_dopants'_density_ang3": -4.46}, "bands": {"method": "Each method is a self-consistent run in VASP 6.6.1 (our patched build) on the structure above, with a Gaussian smearing of 0.08 eV and no spin–orbit coupling. Our own script unfolds its orbitals by projecting them on the host's Bloch states. A doped cell's band edge is where most of the weight of the host's edge state has gone, so the dopant's own states may lie in the gap beyond it. Where the dopant splits degenerate states, an edge or valley is the mean of those that fold onto one k-point of the cell. Changes are from the same cell with no dopant, and an edge's own shift is against the mean potential at the cores of the host's atoms beyond the dopant's neighbours. A share on an atom is that of the weight within all the atoms' spheres. Carriers count as free where over half of their orbital (or 35%, if that gives a whole number of them) lies on the host's few states nearest the edge, or nearly all on its nearest dozen, and the edge itself holds some. Two filled orbitals that share one such state evenly count as one. The plane waves reach 430 eV, with the PAW files In_d_GW, N_GW and Si_GW. The undoped host's Fermi surface for that many carriers comes from fine k-meshes of its primitive cell, in the same method, at 0 K, and gives the rigid bands' values. The unfolded band's shift and slope at one pair of k-points then give the values with the dopant, and those with the same carriers in a uniform background in its place. Those points lie away from the array's Bragg planes, on HSE06's surface for the nearest of 0.5, 1, 2 or 3 carriers in the cell. An ordered array also slows an orbital just by mixing in the host's states that it folds nearby, as a random alloy wouldn't. So the slope is divided by that which the same mixture of up to 14 of the nearest would have in the rigid bands. The Fermi level and the edges keep the array's repulsion between those states, except among nearly level ones, whose mean is taken. The optical mass is ne²/ε₀ωp², with ωp unscreened, so a measured plasma edge lies lower by about √ε∞. It has no enhancement by phonons. None of these functionals has the carriers' dynamical screening, which narrows a real doped crystal's gap, and only the hybrid has part of their exchange. The absorption edge is the lowest vertical transition that the carriers don't block, whether or not it's allowed, with no excitons or band tails. The band that holds no carriers is taken to shift as its edge does. The array folds host states near the conduction edge onto each other, and the dopant's self-consistent potential mixes them. The scattering potential is the root-mean-square matrix element between those that first become nearly level, about 1.44 eV from the edge and 0.55 Å⁻¹ apart, times the cell's volume. Where a second band is nearly level at the same wavevector, the mean includes the element with it too, which may be zero by symmetry. In the Born approximation the rate of scattering between them goes as its square. It isn't a mobility, and says nothing of scattering between other states. It's left out where the dopant mixes them strongly with further levels.", "known_error": "The masses missed our check against measured plasma energies: for 10 pairs of host and dopant, HSE06's median error was 32%, and the meta-GGAs' 19 to 34%. In HSE06, Mo in In₂O₃ got no mass, and counts as a miss. P in Ge was within 1%, Sn in In₂O₃ about 10% too light, C in GaAs 45% too heavy, and Nb in SrTiO₃ 65% too light. Two labs' masses for Al in ZnO themselves differ by a factor of 1.8. The rise of the absorption edge, or of the Fermi level over the valence edge, missed our check: for 10 donors in oxides and GaN, HSE06's was always above the measured one, by a median of 0.24 eV, or 82%, and the meta-GGAs' by 0.23 to 0.29 eV. It had the right order in 39 of the 41 pairs of one lab's samples that differ by over 0.05 eV. The gap's narrowing by carriers missed our check: for Si in β-Ga₂O₃ and Zn in GaAs, HSE06 gave only about 12% of that inferred from measurements, and the meta-GGAs about 5%. In our tests on F in ZnO and Al in Si, a cutoff of 620 eV with finer grids moved the meta-GGAs' change of gap, Fermi level and mass by at most 1%. For Al in 54 atoms of Si, a finer k-mesh moved HSE06's by 3%, 1% and under 1%. The array's shape matters. For 147 dopants in two shapes of cell, scaled to one concentration, r²SCAN's change of gap differed by a median of 0.012 eV (28% of it), and for one in ten by over 0.04 eV, or more than its own size. Between two shapes of cell, for 120 donors and acceptors in r²SCAN, the dopant's effect on the Fermi level differed by a median of 0.006 eV (2% of its depth), and for one in ten by over 0.04 eV (9%). Its effect on the mass differed by under 4% of the mass for nine in ten.", "HSE06, a screened hybrid": {"k_mesh": "2×2×2, shifted off Γ", "spin": "It was run without spin.", "outcome": "Each dopant gives 1 free electron to the host's conduction band, or 8.9×10²⁰ cm⁻³.", "undoped_gap_eV": 0.66, "gap_change_eV": -0.079, "conduction_edge": {"shift_eV": -0.113, "weight_kept_percent": 98, "on_the_dopant_percent": 0.9}, "valence_edge": {"shift_eV": -0.034, "weight_kept_percent": 90, "on_the_dopant_percent": 0.1}, "free_electrons": {"with_the_dopant": {"fermi_level_above_the_conduction_edge_eV": 1.564, "fermi_level_above_the_valence_edge_eV": 2.145, "absorption_edge's_rise_eV": 1.652, "optical_mass_in_electron_masses": 0.384, "unscreened_plasma_energy_eV": 1.79}, "undoped_in_a_uniform_background": {"gap_change_eV": -0.088, "fermi_level_above_the_conduction_edge_eV": 1.596, "absorption_edge's_rise_eV": 1.675, "optical_mass_in_electron_masses": 0.38, "unscreened_plasma_energy_eV": 1.8}, "undoped_with_rigid_bands": {"fermi_level_above_the_conduction_edge_eV": 1.563, "absorption_edge's_rise_eV": 1.73, "optical_mass_in_electron_masses": 0.383, "optical_mass_by_axis": {"across c": 0.395, "along c": 0.36}, "unscreened_plasma_energy_eV": 1.79, "states_at_the_fermi_level_per_eV_cm3": 1.5e+21}}, "band_at_the_fermi_surface": {"slope_over_the_undoped_band's": 1.0, "with_only_the_seven_nearest_put_down_to_the_array": 1.0, "with_the_array's_own_slowing": 0.99, "weight_kept_percent": 95, "on_the_dopant_percent": 0.7, "mostly_in_its_shell": "s", "on_the_replaced_atom_when_undoped_percent": 1.1}, "scattering_potential_for_electrons_eV_ang3": 25.0}, "r²SCAN, a meta-GGA": {"k_mesh": "4×4×4, shifted off Γ", "spin": "It was run without spin.", "outcome": "Each dopant gives 1 free electron to the host's conduction band, or 8.9×10²⁰ cm⁻³.", "undoped_gap_eV": 0.069, "conduction_edge": {"note": "It isn't well defined, since this method nearly closes the host's gap, so that it mixes with a valence state of the same symmetry."}, "valence_edge": {"shift_eV": -0.031, "weight_kept_percent": 89, "on_the_dopant_percent": 0.2}, "free_electrons": {"with_the_dopant": {"fermi_level_above_the_valence_edge_eV": 1.609, "absorption_edge's_rise_eV": 1.697, "optical_mass_in_electron_masses": 0.431, "unscreened_plasma_energy_eV": 1.69}, "undoped_in_a_uniform_background": {"fermi_level_above_the_conduction_edge_eV": 1.585, "absorption_edge's_rise_eV": 1.725, "optical_mass_in_electron_masses": 0.427, "unscreened_plasma_energy_eV": 1.7}, "undoped_with_rigid_bands": {"fermi_level_above_the_conduction_edge_eV": 1.582, "absorption_edge's_rise_eV": 1.738, "optical_mass_in_electron_masses": 0.426, "optical_mass_by_axis": {"across c": 0.439, "along c": 0.401}, "unscreened_plasma_energy_eV": 1.7, "states_at_the_fermi_level_per_eV_cm3": 1.7e+21}, "rigid_bands'_change_with_spin_orbit_coupling": {"fermi_level's_depth_eV": -0.002, "optical_mass_percent": 0}}, "band_at_the_fermi_surface": {"slope_over_the_undoped_band's": 0.99, "with_only_the_seven_nearest_put_down_to_the_array": 0.99, "with_the_array's_own_slowing": 0.99, "weight_kept_percent": 95, "on_the_dopant_percent": 0.7, "mostly_in_its_shell": "s", "on_the_replaced_atom_when_undoped_percent": 1.1}}, "TASK, a meta-GGA made for band gaps": {"k_mesh": "4×4×4, shifted off Γ", "spin": "It was run without spin.", "outcome": "Each dopant gives 1 free electron to the host's conduction band, or 8.9×10²⁰ cm⁻³.", "undoped_gap_eV": 0.585, "gap_change_eV": -0.037, "conduction_edge": {"shift_eV": -0.07, "weight_kept_percent": 99, "on_the_dopant_percent": 0.9}, "valence_edge": {"shift_eV": -0.033, "weight_kept_percent": 89, "on_the_dopant_percent": 0.1}, "free_electrons": {"with_the_dopant": {"fermi_level_above_the_conduction_edge_eV": 1.51, "fermi_level_above_the_valence_edge_eV": 2.058, "absorption_edge's_rise_eV": 1.633, "optical_mass_in_electron_masses": 0.395, "unscreened_plasma_energy_eV": 1.76}, "undoped_in_a_uniform_background": {"gap_change_eV": -0.047, "fermi_level_above_the_conduction_edge_eV": 1.546, "absorption_edge's_rise_eV": 1.66, "optical_mass_in_electron_masses": 0.39, "unscreened_plasma_energy_eV": 1.77}, "undoped_with_rigid_bands": {"fermi_level_above_the_conduction_edge_eV": 1.53, "absorption_edge's_rise_eV": 1.69, "optical_mass_in_electron_masses": 0.39, "optical_mass_by_axis": {"across c": 0.403, "along c": 0.366}, "unscreened_plasma_energy_eV": 1.77, "states_at_the_fermi_level_per_eV_cm3": 1.5e+21}}, "band_at_the_fermi_surface": {"slope_over_the_undoped_band's": 0.99, "with_only_the_seven_nearest_put_down_to_the_array": 0.99, "with_the_array's_own_slowing": 0.98, "weight_kept_percent": 96, "on_the_dopant_percent": 0.7, "mostly_in_its_shell": "s", "on_the_replaced_atom_when_undoped_percent": 1.1}, "scattering_potential_for_electrons_eV_ang3": 20.0}, "LAK, a meta-GGA made for gaps and bonding": {"k_mesh": "4×4×4, shifted off Γ", "spin": "It was run without spin.", "outcome": "Each dopant gives 1 free electron to the host's conduction band, or 8.9×10²⁰ cm⁻³.", "undoped_gap_eV": 0.349, "gap_change_eV": -0.029, "conduction_edge": {"shift_eV": -0.056, "weight_kept_percent": 98, "on_the_dopant_percent": 0.9}, "valence_edge": {"shift_eV": -0.026, "weight_kept_percent": 89, "on_the_dopant_percent": 0.1}, "free_electrons": {"with_the_dopant": {"fermi_level_above_the_conduction_edge_eV": 1.496, "fermi_level_above_the_valence_edge_eV": 1.815, "absorption_edge's_rise_eV": 1.619, "optical_mass_in_electron_masses": 0.418, "unscreened_plasma_energy_eV": 1.71}, "undoped_in_a_uniform_background": {"gap_change_eV": -0.018, "fermi_level_above_the_conduction_edge_eV": 1.523, "absorption_edge's_rise_eV": 1.658, "optical_mass_in_electron_masses": 0.413, "unscreened_plasma_energy_eV": 1.72}, "undoped_with_rigid_bands": {"fermi_level_above_the_conduction_edge_eV": 1.516, "absorption_edge's_rise_eV": 1.668, "optical_mass_in_electron_masses": 0.413, "optical_mass_by_axis": {"across c": 0.425, "along c": 0.391}, "unscreened_plasma_energy_eV": 1.72, "states_at_the_fermi_level_per_eV_cm3": 1.6e+21}}, "band_at_the_fermi_surface": {"slope_over_the_undoped_band's": 0.99, "with_only_the_seven_nearest_put_down_to_the_array": 0.99, "with_the_array's_own_slowing": 0.98, "weight_kept_percent": 95, "on_the_dopant_percent": 0.7, "mostly_in_its_shell": "s", "on_the_replaced_atom_when_undoped_percent": 1.1}, "scattering_potential_for_electrons_eV_ang3": 24.0}, "agreement": "The methods agree on the number of free carriers. At the undoped lattice the gap narrows in HSE06, TASK and LAK. Against the rigid bands', the optical mass changes by no more than 8% in HSE06, r²SCAN, TASK and LAK."}, "run_times": ["PBEsol relaxation of a doped cell in VASP, 6 runs (72 atoms): 239 to 703 s each on 8 vCPUs (AMD EPYC, Intel Xeon).", "r²SCAN relaxation of a doped cell in VASP, 2 runs (72 atoms): 1,810 to 5,051 s each on 32 vCPUs (AMD EPYC).", "r²SCAN bands of the doped cell in VASP (72 atoms): 1,098 s on 32 vCPUs (AMD EPYC).", "r²SCAN stress of the doped cell in VASP (72 atoms): 1,827 s on 32 vCPUs (AMD EPYC).", "r²SCAN stress of the undoped cell in VASP (72 atoms): 1,337 s on 32 vCPUs (Intel Xeon).", "r²SCAN bands of the undoped cell in VASP (72 atoms): 883 s on 32 vCPUs (AMD EPYC).", "r²SCAN bands of the undoped cell with carriers in a uniform background in VASP (72 atoms): 2,046 s on 32 vCPUs (Intel Xeon).", "TASK bands of the doped cell in VASP (72 atoms): 1,784 s on 32 vCPUs (AMD EPYC).", "TASK bands of the undoped cell in VASP (72 atoms): 751 s on 32 vCPUs (AMD EPYC).", "TASK bands of the undoped cell with carriers in a uniform background in VASP (72 atoms): 1,381 s on 32 vCPUs (AMD EPYC).", "LAK bands of the doped cell in VASP (72 atoms): 1,224 s on 32 vCPUs (Intel Xeon).", "LAK bands of the undoped cell in VASP (72 atoms): 1,114 s on 32 vCPUs (AMD EPYC).", "LAK bands of the undoped cell with carriers in a uniform background in VASP (72 atoms): 756 s on 32 vCPUs (Intel Xeon).", "HSE06 bands of the doped cell in VASP (72 atoms): 8,584 s on 32 vCPUs (AMD EPYC).", "HSE06 bands of the undoped cell in VASP (72 atoms): 12,680 s on 32 vCPUs (Intel Xeon).", "HSE06 bands of the undoped cell with carriers in a uniform background in VASP (72 atoms): 7,656 s on 32 vCPUs (Intel Xeon)."]}